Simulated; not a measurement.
{"formula": "PbIn2SnCl6", "space_group": "R3", "property": "Mössbauer parameters", "of": {"nucleus": "119Sn"}, "method": {"name": "r²SCAN+rVV10", "program": "dft", "known_error": "In our tests its isomer shifts missed 27 measured ones by 0.12 mm/s on average, and its splittings were typically a quarter off, and too large for tin(II)."}, "notes": ["The parameters are for atoms at rest. Velocities are for the γ ray of 23.87 keV. The splitting has the sign of eQVzz, for the excited level's tabulated quadrupole moment Q of −132 mb (Stone, IAEA, INDC(NDS)-0833, 2021).", "The isomer shift is against CaSnO₃ or SnO₂, from the density at the nucleus by a straight line that is fitted to the measured shifts of 27 sites. How well it ranks similar crystals hasn't been tested.", "Spin–orbit coupling is left out, which can move the gradients at and beside Pb, In and Sn. In our tests it moved some heavy elements' by next to nothing, and Bi's in Bi₂Se₃ by over half.", "The remaining notes are on the crystal's structure and ground state.", "Without spin–orbit coupling, the gap in r²SCAN+rVV10 of a halide of Tl or Pb is typically about 10% too narrow.", "With spin–orbit coupling a gap in r²SCAN+rVV10 is usually too narrow, so it needn't be nearer the real one than the gap without."], "caution": "The crystal's structure or ground state is in some doubt; see the notes after the results.", "values": {"sites": {"Sn": {"isomer_shift_mm_per_s": 3.97, "quadrupole_splitting_mm_per_s": 0.74, "Vzz_1e21_V_per_m2": -8.93, "asymmetry": 0, "Vzz_axis": "along c"}}}, "structure": {"cell": {"a": 8.084, "c": 15.442}, "sites": [["Pb", "3a", 0, 0, 0], ["In", "3a", 0, 0, 0.259], ["In", "3a", 0, 0, 0.7598], ["Sn", "3a", 0, 0, 0.5031], ["Cl", "9b", 0.0643, 0.4225, 0.7856], ["Cl", "9b", 0.068, 0.6355, 0.2821]], "relaxed_in": "r²SCAN+rVV10", "starting_structure": "a calculated one from the Alexandria database"}, "ground_state": {"method": "r²SCAN+rVV10", "program": "dft", "energy_above_hull_meV_per_atom": 63, "magnetic_order": "none"}, "notes_on_the_results": {"notes": ["By Löwdin's projections, Sn's valence shell holds 1.87 s and 1.39 p electrons, of which the p orbital along the axis of Vzz holds 0.53 electrons, and the two across it 0.43 each on average. These counts move charge from anions to cations, so they compare only between sites with like neighbours, and to about 0.03 electron. In our tests an imbalance of under 0.2 electron followed the gradient poorly. In a few test crystals an s electron was worth about +3.6 mm/s of shift, and a p electron −0.4.", "The remaining notes are on the crystal's structure and ground state.", "The crystal's relaxation moved far from the starting structure."]}, "run_times": {"this_property": ["r²SCAN+rVV10 single point with electric field gradients (10 atoms, 162 k-points): 26 s on 4 vCPUs (Intel Xeon).", "r²SCAN+rVV10 single point (10 atoms, 162 k-points): 30 s on 4 vCPUs (Intel Xeon).", "Together these used 3.7 vCPU-minutes."]}}